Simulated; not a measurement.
{"property": "core-level binding energies and their shifts (XPS)", "surface": "bare TiN(100)", "species": "RuCpEt(CO)2 (dicarbonyl(cyclopentadienyl)(ethyl)ruthenium), adsorbed whole. 2 of its O are each bonded to 1 Ti of the surface; 2 of its C are each bonded to 1 Ti of the surface.", "structure_from": "r²SCAN+rVV10 in our DFT code relaxed it, after a search with a learned potential. It's the lowest structure found in which the adsorbate stays whole, and its reactions, which may lead lower, weren't searched for. In that functional it lies at -1.76 eV from the clean slab and the free adsorbate.", "series": ["Core levels after adsorption of compounds of Ru on bare TiN(100), changing the ligands", "Core levels after adsorption of RuCpEt(CO)2 on the metals, nitrides and oxides that meet in selective deposition, changing the surface"], "slab": "The slab was cut from the bulk crystal, with 4 atomic layers. The lowest 2 are held at the bulk's places. Here its cell has 52 Ti, 52 N, Ru, 9 C, 10 H and 2 O in all, on 1.16 nm², which makes 0.86 of the added species per nm².", "definition": "A binding energy is the energy that takes one electron out of that atom's core shell, with the other electrons relaxed and the nuclei held, as in the main line of an X-ray photoelectron spectrum (XPS). It counts from the Fermi level. For a shift from a gas, the clean face's work function is added. A shift is this line less the other, so that a positive one is a higher binding energy. Its initial-state part is the change in the depth of the shell's Kohn–Sham level without a hole, and its final-state part is the rest, which is negative where the hole is better screened. Satellites, multiplets and vibrations are left out.", "method": "Plane-wave PAW DFT in VASP 6.6.1, in r²SCAN, RPBE and PBEsol, all on that one structure, with a cutoff of 450 eV, real-space projectors, Gaussian smearing of 0.15 eV, a Γ-centred 3×3 mesh, and the Coulomb kernel cut off across the vacuum. The PAW files are Ti_sv, N_GW, Ru, C, H and O. Each energy is the difference of two self-consistent total energies, with and without the hole (ΔSCF). The hole is spherical and has no spin, and the rest of the core is frozen. The runs have no spin. The electron goes to the Fermi level. Our own classical correction, for a charge and its mirror image with the calculated dipole, takes out the repulsion of the hole's periodic images. Charges are Bader's, from critic2, and count the hole's own. They're only a rough guide to a shift, since a hole makes its atom's basin swell, and the border between two atoms of one element moves easily. So a species' gain of Bader electrons overstates what the hole draws from the slab, most of all where its atom is bonded to the surface. A bond here is a distance within about 0.4 Å of the sum of two covalent radii.", "scale": "The calculation gives only differences, so each functional is made to match one measured line of each element, which no shift depends on: Ru 3d5/2 at 280 eV from the Fermi level in ruthenium (as given by the X-Ray Data Booklet); O 1s at 539.9 eV in H2O gas (as given by Ozaki et al., 2016); C 1s at 290.84 eV in CH4 gas (as given by Wang and Chong, 2025); Ti 2p3/2 at 453.8 eV from the Fermi level in titanium (as given by the X-Ray Data Booklet); N 1s at 405.52 eV in NH3 gas (as given by Jana and Herbert, 2023).", "known_errors": "Our lab check was on faces of metals, clean and with atoms or small molecules. r²SCAN missed 19 measured shifts of the substrate's own top atoms by 0.07 eV on average, or 20% of their mean size (RPBE by 0.06 eV and PBEsol by 0.06 eV), and by 0.1 at most, and had the right sign in 15 of the 15 of 0.2 eV or more. It missed 34 binding energies by 0.20 eV on average, or 0.05% (RPBE by 0.26 eV and PBEsol by 0.27 eV), and by 0.7 at most. In a change of those from one species or surface to another it missed by 0.29 eV, or 23% of the changes' mean size. That met our own marks. It had no case like this one, with such a species on this sort of substrate, so these values' errors may be larger. A transition metal's own line in a compound is less sure: r²SCAN missed 6 measured shifts of Ti, Cr, Fe and Co between gases by 0.45 eV on average, or 18% (HSE06 by 0.30 eV). The scale of Ru and Ti is set in a metallic crystal, and carries over to other materials less well. On such scales r²SCAN's binding energies of gases were off from measurements by -0.1 to +0.1 eV for Sn, -1.2 to -0.3 eV for Ti, -1.1 to -0.3 eV for Cr, +0.3 to +0.4 eV for Fe and +0.2 to +0.9 eV for Co (at most 0.3%), and no other element was tested. A distance between such a line and another element's has that error too, and shifts between like compounds should be surer. On the molecules by which we chose the PAW files, r²SCAN's shifts differed on average from those of all-electron PySCF, whose whole core relaxes, by 0.34 eV for Ru (5%; 3 molecules; 0.07 eV in the final-state part alone), 0.03 eV for O (2%; 8 molecules; 0.05 eV in the final-state part alone), 0.05 eV for C (1%; 10 molecules; 0.03 eV in the final-state part alone), 0.09 eV for Ti (3%; 3 molecules; 0.10 eV in the final-state part alone) and 0.04 eV for N (1%; 8 molecules; 0.02 eV in the final-state part alone). In tests on Al, Cu or Ru, a line moved by 0.02 eV on average and 0.07 at most with the holes twice as far apart, at the same coverage (6 holes, in PBEsol); by 0.01 eV on average and 0.02 at most with a finer k-mesh (6 holes, in PBEsol); by 0.04 eV on average and 0.14 at most with a cutoff of 600 eV and exact projectors (6 holes, in r²SCAN). At the top of a tall species the holes' distance moved one by 0.11 eV. No thicker slab of a metal was tested. No shift of a surface species from a free molecule was checked against measurements, and such a one also has the error of the face's vacuum level. The lines are for this coverage, and include the field of the species in the other cells. In three PBEsol tests outside metals, a quarter of the coverage moved a line by 0.14 to 0.37 eV, or 14 to 27% of the species' change to the vacuum level. A line also depends on its structure: bonds 0.02 Å shorter moved one molecule's Hf 4f by 0.22 eV.", "substrate": {"about": "Its own lines are of a hole in a supercell of 128 atoms of the bulk crystal, at the slab's calculated lattice. The scales' crystals have lattices of their own, so even a pure metal's line can differ a little from the one that sets its scale.", "binding_energy_eV": {"Ti 2p3/2": {"r²SCAN": 454.73, "RPBE": 454.75, "PBEsol": 454.76}, "N 1s": {"r²SCAN": 397.22, "RPBE": 397.22, "PBEsol": 397.43}}, "clean_face's_work_function_eV": {"r²SCAN": 2.71, "RPBE": 2.63, "PBEsol": 2.91}, "work_function_with_the_species_in_r²SCAN_eV": 2.95}, "lines": [{"line": "Ru 3d5/2", "atom": "Ru1", "which_is": "Ru in RuCpEt(CO)2, bonded to 8 C", "atoms_like_it_with_itself": 1, "bond_lengths_ang": {"C": "1.86 to 2.32"}, "height_over_the_clean_face's_outermost_heavy_atom_ang": 3.2, "binding_energy_eV": {"r²SCAN": 281.17, "RPBE": 281.04, "PBEsol": 280.96}, "shifts": [{"from": "free RuCpEt(CO)2's Ru bonded to 8 C", "eV": {"r²SCAN": -3.4, "RPBE": -3.4, "PBEsol": -3.22}, "initial-state_part_in_r²SCAN_eV": -0.88, "final-state_part_in_r²SCAN_eV": -2.52}], "in_r²SCAN": {"bader_charge_without_and_with_the_hole_e": [0.71, 0.32], "species'_gain_of_bader_electrons_with_the_hole": 0.88, "correction_for_the_hole's_images_already_included_eV": 0.0}}, {"line": "O 1s", "atom": "O2", "which_is": "O in RuCpEt(CO)2, bonded to C, and to Ti of the surface", "atoms_like_it_with_itself": 2, "bond_lengths_ang": {"C": [1.23], "surface Ti": [2.13]}, "height_over_the_clean_face's_outermost_heavy_atom_ang": 2.1, "binding_energy_eV": {"r²SCAN": 532.14, "RPBE": 532.03, "PBEsol": 532.14}, "shifts": [{"from": "free RuCpEt(CO)2's O bonded to C", "eV": {"r²SCAN": -3.94, "RPBE": -3.96, "PBEsol": -3.76}, "initial-state_part_in_r²SCAN_eV": -1.48, "final-state_part_in_r²SCAN_eV": -2.46}], "in_r²SCAN": {"bader_charge_without_and_with_the_hole_e": [-1.24, -0.78], "species'_gain_of_bader_electrons_with_the_hole": 0.72, "range_of_the_like_atoms'_initial-state_shifts_from_this_one_eV": [0.0, 0.09], "correction_for_the_hole's_images_already_included_eV": -0.01}}, {"line": "C 1s", "atom": "C3", "which_is": "C in RuCpEt(CO)2, bonded to O and Ru, and to Ti of the surface", "atoms_like_it_with_itself": 2, "bond_lengths_ang": {"O": [1.23], "Ru": [1.87], "surface Ti": [2.24]}, "height_over_the_clean_face's_outermost_heavy_atom_ang": 2.0, "binding_energy_eV": {"r²SCAN": 285.41, "RPBE": 285.3, "PBEsol": 285.51}, "shifts": [{"from": "free RuCpEt(CO)2's C bonded to O and Ru", "eV": {"r²SCAN": -4.57, "RPBE": -4.46, "PBEsol": -4.27}, "initial-state_part_in_r²SCAN_eV": -1.31, "final-state_part_in_r²SCAN_eV": -3.26}], "in_r²SCAN": {"bader_charge_without_and_with_the_hole_e": [0.52, -0.16], "species'_gain_of_bader_electrons_with_the_hole": 0.97, "range_of_the_like_atoms'_initial-state_shifts_from_this_one_eV": [0.0, 0.1], "correction_for_the_hole's_images_already_included_eV": 0.0}}, {"line": "C 1s", "atom": "C4", "which_is": "C in RuCpEt(CO)2, bonded to 2 H, C and Ru", "atoms_like_it_with_itself": 1, "bond_lengths_ang": {"H": [1.1, 1.1], "C": [1.52], "Ru": [2.15]}, "height_over_the_clean_face's_outermost_heavy_atom_ang": 3.1, "binding_energy_eV": {"r²SCAN": 284.57, "RPBE": 284.56, "PBEsol": 284.59}, "shifts": [{"from": "free RuCpEt(CO)2's C bonded to 2 H, C and Ru", "eV": {"r²SCAN": -2.15, "RPBE": -2.22, "PBEsol": -2.1}, "initial-state_part_in_r²SCAN_eV": -0.26, "final-state_part_in_r²SCAN_eV": -1.89}], "in_r²SCAN": {"bader_charge_without_and_with_the_hole_e": [-0.12, -1.02], "species'_gain_of_bader_electrons_with_the_hole": 0.65, "correction_for_the_hole's_images_already_included_eV": -0.04}}, {"line": "C 1s", "atom": "C5", "which_is": "C in RuCpEt(CO)2, bonded to H, 2 C and Ru", "atoms_like_it_with_itself": 5, "bond_lengths_ang": {"H": [1.08], "C": [1.42, 1.42], "Ru": [2.31]}, "height_over_the_clean_face's_outermost_heavy_atom_ang": 4.6, "doubt": "With a hole in every cell the work function is under 2 eV, so the species probably draws too many electrons. In one such test, putting the holes twice as far apart cut those by 30%, and the line by 0.11 eV. The hole draws much of an electron from the slab, although it lies over 4 Å above the surface. That state may be weak in a spectrum, whose main line would then lie higher.", "binding_energy_eV": {"r²SCAN": 285.6, "RPBE": 285.51, "PBEsol": 285.58}, "shifts": [{"from": "free RuCpEt(CO)2's C bonded to H, 2 C and Ru", "eV": {"r²SCAN": -2.45, "RPBE": -2.51, "PBEsol": -2.38}, "initial-state_part_in_r²SCAN_eV": -0.63, "final-state_part_in_r²SCAN_eV": -1.82}], "in_r²SCAN": {"bader_charge_without_and_with_the_hole_e": [-0.14, -1.27], "species'_gain_of_bader_electrons_with_the_hole": 0.79, "range_of_the_like_atoms'_initial-state_shifts_from_this_one_eV": [-0.16, 0.09], "correction_for_the_hole's_images_already_included_eV": -0.05}}, {"line": "C 1s", "atom": "C6", "which_is": "C in RuCpEt(CO)2, bonded to 3 H and C", "atoms_like_it_with_itself": 1, "bond_lengths_ang": {"H": [1.09, 1.1, 1.1], "C": [1.52]}, "height_over_the_clean_face's_outermost_heavy_atom_ang": 3.4, "doubt": "With a hole in every cell the work function is under 2 eV, so the species probably draws too many electrons. In one such test, putting the holes twice as far apart cut those by 30%, and the line by 0.11 eV.", "binding_energy_eV": {"r²SCAN": 285.55, "RPBE": 285.49, "PBEsol": 285.41}, "shifts": [{"from": "free RuCpEt(CO)2's C bonded to 3 H and C", "eV": {"r²SCAN": -1.87, "RPBE": -1.95, "PBEsol": -1.85}, "initial-state_part_in_r²SCAN_eV": -0.25, "final-state_part_in_r²SCAN_eV": -1.62}], "in_r²SCAN": {"bader_charge_without_and_with_the_hole_e": [0.13, -1.1], "species'_gain_of_bader_electrons_with_the_hole": 0.55, "correction_for_the_hole's_images_already_included_eV": -0.07}}, {"line": "Ti 2p3/2", "atom": "Ti7", "which_is": "surface Ti bonded to 5 N, and to 2 C of the species", "atoms_like_it_with_itself": 1, "bond_lengths_ang": {"N": [2.18, 2.18, 2.18, 2.19, 2.43], "species C": [2.24, 2.28]}, "height_over_the_clean_face's_outermost_heavy_atom_ang": 0.3, "binding_energy_eV": {"r²SCAN": 454.91, "RPBE": 454.89, "PBEsol": 454.88}, "shifts": [{"from": "the substrate's own line", "eV": {"r²SCAN": 0.18, "RPBE": 0.14, "PBEsol": 0.13}, "initial-state_part_in_r²SCAN_eV": 0.16, "final-state_part_in_r²SCAN_eV": 0.02}], "in_r²SCAN": {"bader_charge_without_and_with_the_hole_e": [1.82, 1.46], "correction_for_the_hole's_images_already_included_eV": 0.0}}, {"line": "Ti 2p3/2", "atom": "Ti8", "which_is": "surface Ti bonded to 5 N, and to O of the species", "atoms_like_it_with_itself": 2, "bond_lengths_ang": {"N": [2.09, 2.12, 2.13, 2.14, 2.15], "species O": [2.13]}, "height_over_the_clean_face's_outermost_heavy_atom_ang": -0.1, "binding_energy_eV": {"r²SCAN": 454.97, "RPBE": 454.95, "PBEsol": 454.94}, "shifts": [{"from": "the substrate's own line", "eV": {"r²SCAN": 0.24, "RPBE": 0.19, "PBEsol": 0.19}, "initial-state_part_in_r²SCAN_eV": 0.35, "final-state_part_in_r²SCAN_eV": -0.11}], "in_r²SCAN": {"bader_charge_without_and_with_the_hole_e": [1.9, 1.52], "correction_for_the_hole's_images_already_included_eV": 0.0}}], "agreement_of_the_functionals": {"shifts_whose_sign_they_agree_on": 8, "shifts_whose_sign_they_disagree_on": 0, "their_mean_span": "0.14 eV, or 6% of the shifts' mean size"}, "clean_face's_top_atoms'_binding_energies_in_r²SCAN_eV": ["Ti bonded to 5 N, 0.2 Å deep: 454.80", "Ti bonded to 6 N, 2.2 Å deep: 454.55"], "structure": {"about": "In Å, with z along the outward normal. The atoms with lines are numbered, and the rest of the species and the slab's nearest atoms follow.", "cell_ang": [[10.77, 0.0, 0.0], [0.0, 10.77, 0.0], [0.0, 0.0, 23.0]], "atoms": ["Ru1 0.00 0.00 0.00", "O2 -1.32 -2.31 -1.19", "C3 -0.70 -1.25 -1.20", "C4 -1.81 1.14 -0.14", "C5 1.82 -0.43 1.36", "C6 -3.08 0.36 0.15", "Ti7 0.14 -0.08 -2.92", "Ti8 -1.50 -2.55 -3.30", "C -0.20 0.16 2.27", "C 1.10 0.64 1.94", "C 0.98 -1.58 1.36", "C -0.26 -1.23 1.94", "H -0.99 0.74 2.71", "H 1.45 1.65 2.07", "H 2.83 -0.38 0.98", "H 1.25 -2.56 0.98", "H -1.12 -1.87 2.07", "H -3.97 0.99 0.07", "H -3.07 -0.07 1.16", "H -3.20 -0.48 -0.54", "H -1.71 1.98 0.56", "H -1.87 1.62 -1.13", "C 0.86 1.18 -1.16", "O 1.59 2.17 -1.17", "N -1.51 -2.55 -5.39", "N -1.09 -4.63 -3.27", "N -3.59 -2.97 -3.26", "N 0.61 -2.17 -3.32", "Ti 1.80 2.40 -3.30", "N -1.97 -0.45 -3.32", "N 2.25 0.31 -3.31", "N -0.32 2.02 -3.33", "Ti -2.35 1.59 -3.40", "N 0.14 -0.07 -5.35", "Ti 0.54 -2.11 -5.41", "Ti -3.56 -2.96 -5.40", "Ti -1.89 -0.49 -5.40", "Ti -1.10 -4.60 -5.41", "Ti -3.17 -5.04 -3.40", "Ti 0.98 -4.23 -3.41", "Ti -4.01 -0.90 -3.40", "Ti 2.64 -1.74 -3.41", "N -2.76 -7.10 -3.26", "N 1.38 -6.29 -3.27", "N 3.88 2.82 -3.26", "Ti 2.18 0.34 -5.40", "Ti -0.26 1.96 -5.40", "N -4.42 1.17 -3.26"]}, "run_times": ["the ground state of a slab in VASP, in PBEsol and then RPBE and then r²SCAN (126 atoms): 1,985 s on 16 vCPUs (AMD EPYC).", "a core hole of a slab in VASP, in PBEsol and then RPBE and then r²SCAN, 8 runs (126 atoms): 2,625 to 5,198 s each on 16 vCPUs (AMD EPYC, Intel Xeon)."]}